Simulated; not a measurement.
{"molecule": "Ti(iPr)Cl3", "what": "How trichloro(isopropyl)titanium ionises, takes up an electron and breaks into ions, in the gas", "formula": "C3H7Cl3Ti", "ligands": {"iPr": "isopropyl"}, "about": "Each species is calculated as one molecule in vacuum, in its lowest form found. Molecules are chosen to fill series, and some have never been made.", "series": ["The ions of M(iPr)Cl3, in the gas", "The ions of TiCl3X, in the gas", "Ions by the loss of iPr from M(iPr)Cl3, in the gas", "Ions by the loss of X from TiCl3X, in the gas", "Ions by the loss of Cl from M(iPr)Cl3, in the gas", "Ions by the loss of Cl from TiCl3X, in the gas"], "method": {"program": "PySCF 2.15.1, with density fitting. Our own code converges most of its orbitals, by direct minimisation, moves the atoms, and does some of its sums in a faster order.", "structures": "Relaxed in ωB97X-D3(BJ) and def2-TZVP (def2-SVP on C and H past 12 atoms), with core potentials beyond Kr, and with diffuse s and p functions for an anion. Differences of its forces gave the harmonic vibrations. Hirshfeld's charges and spins rest on spherical, spin-restricted Hartree–Fock atoms in their ground configurations, with fractional fillings.", "search": "A neutral's shapes, conformers and spins were searched with the learned potential OrbMol-v2, and then with DFT. Each ion was relaxed in its likely spins, first in def2-SVP, from the neutral's structure, from forms that the potential proposed and, with up to 8 atoms, from stretched and bent ones. It's the lowest form that any start reached, even if its bonds changed. Other isomers weren't searched for, and may lie lower.", "energies": "Differences of single points on those structures, with all electrons and scalar relativity (X2C), in x2c-TZVPPall with diffuse s, p and d functions (on H, x2c-TZVPall with a diffuse s). Each electronic state is the lowest found in ωB97X-D3(BJ), and the other methods start from it. Open shells are unrestricted, and so is a singlet where that was found to lower it. The main method is ωB97M-V, whose VV10 term is added after convergence, and B2GP-PLYP is a double hybrid. Each species has the spin that is lowest in ωB97M-V, unless all three other functionals put another lower. PBE0, and r²SCAN more so, tend to spread a hole or an extra electron too widely, which makes such ions too stable. An anion counts only if it holds its electron, in ωB97M-V and at its own structure, since the energy of one that doesn't depends on the basis.", "CCSD(T)": "On BHandHLYP's determinant of the same state, in x2c-QZVPPall with diffuse s to f functions (on H, x2c-TZVPPall with diffuse s and p). The empty orbitals are cut to the natural ones with fillings over about 10⁻⁴, and MP2 adds the rest. The valence is correlated, with the outer core of groups 1 to 12 and the filled d shell of groups 13 and 14. It isn't extrapolated to a complete basis.", "shared_terms": "Every method's value includes the same spin–orbit shift, from two-component X2C with Boettger's screening, in a split-valence basis, with 30% exact and 70% non-collinear Slater exchange, whose spin part is scaled where a transition metal's spin would otherwise change. In tests that scaling itself lowered a state by up to 0.14 eV (2% of an ionisation energy), and which states had it isn't recorded. The shift can also miss much of a degenerate level's lowering, which matters most in small radicals of heavy metals. Adiabatic values and thresholds are for 0 K, with the same unscaled zero-point energies. Vertical ones have none. An affinity is positive where the anion lies below the neutral.", "neutrals_whose_search_was_refined_in_PBE0-D3(BJ)_in_dft": ["Ti(iPr)Cl3", "TiCl3", "iPr"]}, "checks_against_measurements": ["On 24 measured vertical ionisation energies of transition metals' compounds (d⁰ and d¹⁰ halides and oxides, metallocenes and two carbonyls), ωB97M-V is off by a mean of 0.22 eV (2.3%), which passes the limit of 5% that was set beforehand, as do its trends. It had no case like this one, so this counts as unchecked.", "On 23 measured adiabatic ionisation energies of transition metals' compounds (small oxides, carbonyls, Cp compounds and three monofluorides), ωB97M-V is off by a mean of 0.22 eV (2.9%), which passes the limit of 5% that was set beforehand, as do its trends. It had no case like this one, so this counts as unchecked.", "On 36 measured adiabatic electron affinities of transition metals' compounds (mostly oxides and carbonyls, with only two halides), ωB97M-V is off by a mean of 0.20 eV (9.8%), which passes the limit of 12% that was set beforehand, as do its trends. It had no case like this one, so this counts as unchecked.", "On 14 measured vertical detachment energies (two thirds of them of metal halides' closed-shell anions), ωB97M-V is off by a mean of 0.13 eV (2.7%), but that is too few to judge. It gave no value for 1 more. Its mean signed error is -2.0%, and its largest is 0.22 eV. Its differences between related molecules are 17% off, and 5 of the 5 that are clearly not zero have the right sign. The other methods' mean errors are PBE0-D3(BJ) 11.1% on 14, r²SCAN-D4 15.0% on 14, B2GP-PLYP-D3(BJ) 5.4% on 14, CCSD(T) 1.2% on 14.", "On 16 measured thresholds of dissociative ionisation (of halomethanes, three hydrides and three carbonyls), ωB97M-V is off by a mean of 0.25 eV (2.1%), which passes the limit of 3% that was set beforehand, as do its trends. It had no case like this one, so this counts as unchecked.", "Vertical affinities and the other thresholds have no check of their own."], "check_of_the_search": "120 of these molecules, of up to 25 atoms, were drawn at random and calculated again from other starts, with twice the search. Of 63 main-group ones, 59 kept their ionisation energies and adiabatic affinity within 0.05 eV (about 0.5% of an ionisation energy), and in 1 a value changed by over 0.2 eV or only one search found the ion. Of 57 with a transition metal, 54 kept their ionisation energies and adiabatic affinity within 0.05 eV (about 0.5% of an ionisation energy), and in none a value changed by over 0.2 eV or only one search found the ion.", "check_in_a_second_code": "Psi4 1.11 repeated ωB97M-V's single points for 56 small molecules drawn at random, from its own first guess and with no search for the electronic state. Of 99 adiabatic ionisation energies and affinities, 88 agree within 0.02 eV (about 0.2% of an ionisation energy, or 1% of an affinity), and 9 differ by over 0.1 eV. In 8 of those Psi4's total energies are the higher, as they would be if it stopped in a higher state. The median difference is 0.3 meV. ", "doubts": ["Some of these results are doubtful; see the notes after them."], "ionisation": {"vertical_ionisation_energy": {"eV": {"ωB97M-V": 9.64, "PBE0-D3(BJ)": 9.42, "r²SCAN-D4": 9.21, "B2GP-PLYP-D3(BJ)": 9.49, "CCSD(T)": 9.64}, "agreement": "They agree on its sign, and span 0.43 eV (4% of ωB97M-V's).", "of_which_eV": {"spin–orbit": 0.0}}, "adiabatic_ionisation_energy": {"eV": {"ωB97M-V": 8.87, "PBE0-D3(BJ)": 8.66, "r²SCAN-D4": 8.49, "B2GP-PLYP-D3(BJ)": 8.75, "CCSD(T)": 8.94}, "agreement": "They agree on its sign, and span 0.45 eV (5% of ωB97M-V's).", "of_which_eV": {"zero-point": -0.05, "spin–orbit": 0.0}}, "the_ion's_relaxation_from_the_neutral's_structure_in_ωB97M-V_eV": -0.72, "the_orbital_that_is_emptied_in_ωB97M-V": {"percent_on": {"C 2p": 50, "Ti 3d": 26, "H 1s": 15}, "rms_radius_Å": 1.7, "without_that_electron_it_is_a": "doublet"}}, "attachment": {"vertical_electron_affinity": {"eV": {"ωB97M-V": 1.82, "PBE0-D3(BJ)": 1.66, "r²SCAN-D4": 1.33, "B2GP-PLYP-D3(BJ)": 1.49, "CCSD(T)": 1.57}, "agreement": "They agree on its sign, and span 0.49 eV (27% of ωB97M-V's).", "of_which_eV": {"spin–orbit": 0.0}}, "adiabatic_electron_affinity": {"eV": {"ωB97M-V": 2.37, "PBE0-D3(BJ)": 2.16, "r²SCAN-D4": 1.85, "B2GP-PLYP-D3(BJ)": 2.01, "CCSD(T)": 2.06}, "agreement": "They agree on its sign, and span 0.52 eV (22% of ωB97M-V's).", "of_which_eV": {"zero-point": 0.05, "spin–orbit": 0.0}}, "anion's_vertical_detachment_energy": {"eV": {"ωB97M-V": 2.76, "PBE0-D3(BJ)": 2.54, "r²SCAN-D4": 2.16, "B2GP-PLYP-D3(BJ)": 2.38, "CCSD(T)": 2.45}, "agreement": "They agree on its sign, and span 0.60 eV (22% of ωB97M-V's).", "of_which_eV": {"spin–orbit": 0.0}}, "the_ion's_relaxation_from_the_neutral's_structure_in_ωB97M-V_eV": -0.5, "the_extra_electron's_orbital_in_the_relaxed_anion_in_ωB97M-V": {"percent_on": {"Ti 3d": 80, "Cl 3p": 12, "beyond the free atoms' filled and partly filled shells": 7}, "rms_radius_Å": 1.2, "without_that_electron_it_is_a": "singlet"}}, "breaking": {"a_threshold_is": "The least energy that an electron has to bring, for two parts at rest in their lowest forms. An ion can appear later than that, since no barrier or rate of breaking is calculated, and attachment happens only at the molecule's resonances, which aren't calculated either. A negative threshold means that the step gives out energy. To break a bond into neutrals or an ion pair, an electron usually has to excite the molecule first, which can take several eV more than the energy given. Only the breaks that are listed were calculated, and another, such as one within a ligand or the loss of H2 or HX, may need less.", "breaks": [{"parts": [{"species": "TiCl3", "name": "titanium trichloride", "spins": {"TiCl3": "doublet", "TiCl3⁺": "singlet", "TiCl3⁻": "triplet"}, "in_ωB97M-V_eV": {"adiabatic ionisation energy": 9.18, "adiabatic electron affinity": 2.18}}, {"species": "iPr", "name": "isopropyl radical", "spins": {"iPr": "doublet", "iPr⁺": "singlet", "iPr⁻": "singlet"}, "in_ωB97M-V_eV": {"adiabatic ionisation energy": 7.24, "adiabatic electron affinity": -0.29}}], "thresholds": [{"bond dissociation energy at 0 K": "Ti(iPr)Cl3 → TiCl3 + iPr", "eV": {"ωB97M-V": 1.88, "PBE0-D3(BJ)": 1.92, "r²SCAN-D4": 2.04, "B2GP-PLYP-D3(BJ)": 2.18, "CCSD(T)": 2.27}, "agreement": "They agree on its sign, and span 0.39 eV (21% of ωB97M-V's).", "of_which_eV": {"zero-point": -0.13, "spin–orbit": 0.0}}, {"dissociative ionisation": "e⁻ + Ti(iPr)Cl3 → TiCl3⁺ + iPr + 2 e⁻", "eV": {"ωB97M-V": 11.06, "PBE0-D3(BJ)": 10.9, "r²SCAN-D4": 10.71, "B2GP-PLYP-D3(BJ)": 10.94, "CCSD(T)": 11.12}, "agreement": "They agree on its sign, and span 0.41 eV (4% of ωB97M-V's).", "of_which_eV": {"zero-point": -0.11, "spin–orbit": 0.0}, "dissociation_energy_of_Ti(iPr)Cl3⁺_into_these_in_ωB97M-V_eV": 2.19}, {"dissociative ionisation": "e⁻ + Ti(iPr)Cl3 → TiCl3 + iPr⁺ + 2 e⁻", "eV": {"ωB97M-V": 9.12, "PBE0-D3(BJ)": 9.3, "r²SCAN-D4": 9.47, "B2GP-PLYP-D3(BJ)": 9.52, "CCSD(T)": 9.68}, "agreement": "They agree on its sign, and span 0.56 eV (6% of ωB97M-V's).", "of_which_eV": {"zero-point": -0.12, "spin–orbit": 0.0}, "dissociation_energy_of_Ti(iPr)Cl3⁺_into_these_in_ωB97M-V_eV": 0.25}, {"dissociative attachment": "e⁻ + Ti(iPr)Cl3 → TiCl3⁻ + iPr", "eV": {"ωB97M-V": -0.3, "PBE0-D3(BJ)": -0.11, "r²SCAN-D4": 0.21, "B2GP-PLYP-D3(BJ)": 0.18, "CCSD(T)": 0.31}, "agreement": "They disagree on its sign, and span 0.61 eV (203% of ωB97M-V's).", "of_which_eV": {"zero-point": -0.16, "spin–orbit": 0.0}, "dissociation_energy_of_Ti(iPr)Cl3⁻_into_these_in_ωB97M-V_eV": 2.07}, {"dissociative attachment": "e⁻ + Ti(iPr)Cl3 → TiCl3 + iPr⁻", "eV": {"ωB97M-V": 2.17, "PBE0-D3(BJ)": 2.33, "r²SCAN-D4": 2.47, "B2GP-PLYP-D3(BJ)": 2.53, "CCSD(T)": 2.5}, "agreement": "They agree on its sign, and span 0.36 eV (17% of ωB97M-V's).", "of_which_eV": {"zero-point": -0.18, "spin–orbit": 0.0}, "dissociation_energy_of_Ti(iPr)Cl3⁻_into_these_in_ωB97M-V_eV": 4.55}, {"ion pair": "e⁻ + Ti(iPr)Cl3 → TiCl3⁻ + iPr⁺ + e⁻", "eV": {"ωB97M-V": 6.94, "PBE0-D3(BJ)": 7.26, "r²SCAN-D4": 7.63, "B2GP-PLYP-D3(BJ)": 7.52, "CCSD(T)": 7.72}, "agreement": "They agree on its sign, and span 0.78 eV (11% of ωB97M-V's).", "of_which_eV": {"zero-point": -0.15, "spin–orbit": 0.0}}]}, {"parts": [{"species": "Ti(iPr)Cl2", "name": "dichloro(isopropyl)titanium", "spins": {"Ti(iPr)Cl2": "doublet", "Ti(iPr)Cl2⁺": "singlet", "Ti(iPr)Cl2⁻": "triplet"}, "in_ωB97M-V_eV": {"adiabatic ionisation energy": 7.54, "adiabatic electron affinity, to Ti(iPr)Cl2⁻ (rearranged)": 1.51}, "notes": ["Ti(iPr)Cl2 has 1 further Ti–C contact at a bonding distance (2.43 Å) and 1 further Ti–H contact at a bonding distance (2.06 Å).", "Ti(iPr)Cl2⁻ has 1 stretched or broken Ti–H bond (3.26 Å).", "In the search's def2-SVP, the lowest form with the neutral's bonds is a triplet 0.1 eV higher, which may not be a minimum."]}, {"species": "Cl", "name": "chlorine atom", "spins": {"Cl": "doublet", "Cl⁺": "triplet", "Cl⁻": "singlet"}, "in_ωB97M-V_eV": {"adiabatic ionisation energy": 12.99, "adiabatic electron affinity": 3.59}}], "thresholds": [{"bond dissociation energy at 0 K": "Ti(iPr)Cl3 → Ti(iPr)Cl2 + Cl", "eV": {"ωB97M-V": 4.13, "PBE0-D3(BJ)": 4.22, "r²SCAN-D4": 4.51, "B2GP-PLYP-D3(BJ)": 4.45, "CCSD(T)": 4.42}, "agreement": "They agree on its sign, and span 0.38 eV (9% of ωB97M-V's).", "of_which_eV": {"zero-point": -0.08, "spin–orbit": -0.04}}, {"dissociative ionisation": "e⁻ + Ti(iPr)Cl3 → Ti(iPr)Cl2⁺ + Cl + 2 e⁻", "eV": {"ωB97M-V": 11.67, "PBE0-D3(BJ)": 11.63, "r²SCAN-D4": 11.72, "B2GP-PLYP-D3(BJ)": 11.72, "CCSD(T)": 11.77}, "agreement": "They agree on its sign, and span 0.14 eV (1% of ωB97M-V's).", "of_which_eV": {"zero-point": -0.06, "spin–orbit": -0.04}, "dissociation_energy_of_Ti(iPr)Cl3⁺_into_these_in_ωB97M-V_eV": 2.8}, {"dissociative ionisation": "e⁻ + Ti(iPr)Cl3 → Ti(iPr)Cl2 + Cl⁺ + 2 e⁻", "eV": {"ωB97M-V": 17.12, "PBE0-D3(BJ)": 17.19, "r²SCAN-D4": 17.54, "B2GP-PLYP-D3(BJ)": 17.34, "CCSD(T)": 17.33}, "agreement": "They agree on its sign, and span 0.42 eV (2% of ωB97M-V's).", "of_which_eV": {"zero-point": -0.08, "spin–orbit": -0.01}, "dissociation_energy_of_Ti(iPr)Cl3⁺_into_these_in_ωB97M-V_eV": 8.25}, {"dissociative attachment": "e⁻ + Ti(iPr)Cl3 → Ti(iPr)Cl2⁻ (rearranged) + Cl", "eV": {"ωB97M-V": 2.62, "PBE0-D3(BJ)": 2.83, "r²SCAN-D4": 3.25, "B2GP-PLYP-D3(BJ)": 3.09, "CCSD(T)": 3.1}, "agreement": "They agree on its sign, and span 0.63 eV (24% of ωB97M-V's).", "of_which_eV": {"zero-point": -0.11, "spin–orbit": -0.04}, "dissociation_energy_of_Ti(iPr)Cl3⁻_into_these_in_ωB97M-V_eV": 4.99}, {"dissociative attachment": "e⁻ + Ti(iPr)Cl3 → Ti(iPr)Cl2 + Cl⁻", "eV": {"ωB97M-V": 0.54, "PBE0-D3(BJ)": 0.7, "r²SCAN-D4": 0.94, "B2GP-PLYP-D3(BJ)": 0.94, "CCSD(T)": 0.9}, "agreement": "They agree on its sign, and span 0.40 eV (74% of ωB97M-V's).", "of_which_eV": {"zero-point": -0.08, "spin–orbit": 0.0}, "dissociation_energy_of_Ti(iPr)Cl3⁻_into_these_in_ωB97M-V_eV": 2.92}, {"ion pair": "e⁻ + Ti(iPr)Cl3 → Ti(iPr)Cl2⁺ + Cl⁻ + e⁻", "eV": {"ωB97M-V": 8.08, "PBE0-D3(BJ)": 8.11, "r²SCAN-D4": 8.15, "B2GP-PLYP-D3(BJ)": 8.21, "CCSD(T)": 8.24}, "agreement": "They agree on its sign, and span 0.16 eV (2% of ωB97M-V's).", "of_which_eV": {"zero-point": -0.06, "spin–orbit": 0.0}}]}], "notes": ["In ωB97M-V the lowest dissociative ionisation here is e⁻ + Ti(iPr)Cl3 → TiCl3 + iPr⁺ + 2 e⁻, at 9.12 eV. It's the lowest in the other methods too.", "In ωB97M-V the lowest dissociative attachment here is e⁻ + Ti(iPr)Cl3 → TiCl3⁻ + iPr, at -0.30 eV. It's the lowest in the other methods too."]}, "structures": [{"species": "Ti(iPr)Cl3", "spin": "singlet", "in_ωB97X-D3(BJ)": {"parts": [{"part": "Ti", "count": 1, "Hirshfeld_charge_e": 0.43}, {"part": "iPr", "count": 1, "distances_Å": {"Ti–C": 2.014}, "Hirshfeld_charge_e": 0.02}, {"part": "Cl", "count": 3, "distances_Å": {"Ti–Cl": 2.185}, "Hirshfeld_charge_e": -0.15}], "angles_degrees": {"C–Ti–Cl": [104, 105], "Cl–Ti–Cl": [113, 114]}, "zero_point_energy_eV": 2.646, "atoms_Å": "Ti 0.000 0.000 0.000; C 1.538 -0.540 -2.422; C 0.750 -1.293 -1.351; C 1.551 -2.386 -0.646; H 1.882 -1.244 -3.199; H 2.432 -0.060 -1.993; H 0.936 0.236 -2.917; H -0.193 -1.701 -1.768; H 0.960 -2.912 0.119; H 1.890 -3.137 -1.381; H 2.449 -1.971 -0.161; Cl -1.208 -1.225 1.346; Cl -1.205 1.404 -1.162; Cl 1.766 0.887 0.929"}}, {"species": "Ti(iPr)Cl3⁺", "spin": "doublet", "⟨S²⟩_in_ωB97M-V": 0.75, "starts_relaxed": {"by the learned potential": 20, "by DFT": 2}, "in_ωB97X-D3(BJ)": {"parts": [{"part": "Ti", "count": 1, "Hirshfeld_charge_e": 0.5, "Hirshfeld_spin": 0.3}, {"part": "iPr", "count": 1, "distances_Å": {"Ti–C": 2.257}, "Hirshfeld_charge_e": 0.55, "Hirshfeld_spin": 0.71}, {"part": "Cl", "count": 3, "distances_Å": {"Ti–Cl": 2.121}, "Hirshfeld_charge_e": -0.01, "Hirshfeld_spin": -0.01}], "angles_degrees": {"C–Ti–Cl": [102, 107, 109], "Cl–Ti–Cl": [111, 112, 115]}, "zero_point_energy_eV": 2.595, "atoms_Å": "Ti 0.000 0.000 0.000; C -0.545 0.857 -2.931; C -1.175 1.069 -1.605; C -2.471 0.423 -1.239; H -0.550 -0.201 -3.238; H 0.465 1.282 -3.003; H -1.178 1.393 -3.673; H -0.917 2.006 -1.068; H -2.608 0.234 -0.157; H -3.265 1.164 -1.471; H -2.662 -0.497 -1.807; Cl 1.986 0.630 -0.396; Cl -0.269 -2.081 -0.337; Cl -0.652 0.692 1.905"}}, {"species": "Ti(iPr)Cl3⁻", "spin": "doublet", "⟨S²⟩_in_ωB97M-V": 0.75, "starts_relaxed": {"by the learned potential": 20, "by DFT": 2}, "in_ωB97X-D3(BJ)": {"parts": [{"part": "Ti", "count": 1, "Hirshfeld_charge_e": 0.29, "Hirshfeld_spin": 0.91}, {"part": "iPr", "count": 1, "distances_Å": {"Ti–C": 2.092}, "Hirshfeld_charge_e": -0.3, "Hirshfeld_spin": 0.01}, {"part": "Cl", "count": 2, "distances_Å": {"Ti–Cl": 2.315}, "Hirshfeld_charge_e": -0.34, "Hirshfeld_spin": 0.03}, {"part": "Cl", "count": 1, "distances_Å": {"Ti–Cl": 2.303}, "Hirshfeld_charge_e": -0.31, "Hirshfeld_spin": 0.02}], "angles_degrees": {"C–Ti–Cl": [99, 107], "Cl–Ti–Cl": [109, 116]}, "zero_point_energy_eV": 2.595, "atoms_Å": "Ti 0.000 0.000 0.000; C 1.646 -0.623 -2.482; C 0.856 -1.323 -1.376; C 1.645 -2.458 -0.725; H 1.968 -1.325 -3.281; H 2.560 -0.158 -2.072; H 1.058 0.178 -2.960; H -0.089 -1.729 -1.801; H 1.054 -2.972 0.052; H 1.969 -3.225 -1.461; H 2.557 -2.069 -0.238; Cl -1.335 -1.260 1.411; Cl -1.333 1.472 -1.191; Cl 1.919 0.882 0.918"}}], "notes_on_the_results": {"doubts": ["ωB97M-V is 0.78 eV from CCSD(T) for e⁻ + Ti(iPr)Cl3 → TiCl3⁻ + iPr⁺ + e⁻ (and over 0.35 eV for 5 more thresholds), so the main value is unsure.", "CCSD(T) is unsure, since its triples move it by 0.82 eV for e⁻ + Ti(iPr)Cl3 → TiCl3⁻ + iPr (and over 0.6 eV for 2 more thresholds)."]}, "run_times": ["ωB97X-D3(BJ) relaxations of a neutral species, with its vibrations, and its single points in four functionals and with spin–orbit coupling, and its ions at that structure, its Hartree–Fock orbitals and its dipole in small fields, in PySCF, 2 runs (13 to 14 atoms): 827 to 1,082 s each on 8 vCPUs (AMD EPYC).", "CCSD(T) in a quadruple-zeta basis, in PySCF, 6 runs (14 atoms): 930 to 10,648 s each on 32 vCPUs (AMD EPYC, Intel Xeon).", "search over the ions' shapes, conformers and spins, with the learned potential OrbMol-v2, 4 runs (4 to 14 atoms): 21 to 57 s each on 4 vCPUs (AMD EPYC).", "ωB97X-D3(BJ) relaxations of a cation, with its vibrations, and its single points in four functionals and with spin–orbit coupling, in PySCF, 2 runs (13 to 14 atoms): 534 to 1,123 s each on 8 vCPUs (AMD EPYC, Intel Xeon).", "ωB97X-D3(BJ) relaxations of an anion, with its vibrations, and its single points in four functionals and with spin–orbit coupling, in PySCF, 2 runs (13 to 14 atoms): 1,152 to 1,956 s each on 8 vCPUs (AMD EPYC, Intel Xeon).", "ωB97X-D3(BJ) relaxations of a neutral species, with its vibrations, and its single points in four functionals and with spin–orbit coupling, and its ions at that structure, its Hartree–Fock orbitals and its dipole in small fields, in PySCF, 3 runs (1 to 10 atoms): 20 to 705 s each on 4 vCPUs (AMD EPYC).", "CCSD(T) in a quadruple-zeta basis, in PySCF, 12 runs (4 to 13 atoms): 82 to 7,088 s each on 16 vCPUs (AMD EPYC, Intel Xeon).", "ωB97X-D3(BJ) relaxations of a cation, with its vibrations, and its single points in four functionals and with spin–orbit coupling, in PySCF, 3 runs (1 to 10 atoms): 14 to 594 s each on 4 vCPUs (AMD EPYC).", "ωB97X-D3(BJ) relaxations of an anion, with its vibrations, and its single points in four functionals and with spin–orbit coupling, in PySCF, 3 runs (1 to 10 atoms): 13 to 838 s each on 4 vCPUs (AMD EPYC).", "CCSD(T) in a quadruple-zeta basis, in PySCF, 6 runs (1 to 10 atoms): 6 to 134 s each on 4 vCPUs (AMD EPYC).", "search over shapes, conformers and spins, with the learned potential OrbMol-v2 (13 atoms): 33 s on 4 vCPUs (Intel Xeon)."]}